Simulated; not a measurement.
{"formula": "Y3Cu2CmO8", "space_group": "P4mm", "property": "band gap", "method": {"name": "HSE06, without phonons or spin–orbit coupling", "program": "dft", "known_error": "We have no test on such magnets, and in our tests on four magnetic dioxides of actinides HSE06 missed the measured gap by 0.3 eV on average."}, "notes": ["Whether the gap is direct is judged in the zone of the magnetic cell, which is twice as large as the crystal's primitive cell and folds its bands.", "HSE06 with spin–orbit coupling isn't set up here for magnets.", "The remaining notes are on the crystal's structure and ground state.", "Nearly all the compounds of Cm from which the hull is built are copies of like elements' compounds, so a missing competing phase is likelier than usual.", "r²SCAN binds monovalent Cu in oxides too weakly against divalent Cu and the metal, by about 0.1 eV for each Cu atom in our test against measurement. So it makes Cu₂O unstable against CuO and Cu, though the real one is stable.", "Without a U, r²SCAN can turn an insulating oxide or halide with moments into a metal.", "r²SCAN can give a metal moments that are too large, or that the real one lacks, and can choose the wrong order."], "structure": {"cell": {"a": 3.863, "c": 11.766}, "sites": [["Y", "1a", 0, 0, 0], ["Y", "1a", 0, 0, 0.298], ["Y", "1b", 0.5, 0.5, 0.4923], ["Cu", "1a", 0, 0, 0.6406], ["Cu", "1b", 0.5, 0.5, 0.1478], ["Cm", "1b", 0.5, 0.5, 0.7961], ["O", "2c", 0.5, 0, 0.1473], ["O", "2c", 0.5, 0, 0.3944], ["O", "2c", 0.5, 0, 0.6397], ["O", "2c", 0.5, 0, 0.9017]], "relaxed_in": "r²SCAN", "starting_structure": "a guess, made by putting other elements into another crystal's structure, with its cell estimated from like compounds, by learned potentials and a fit to DFT's volumes"}, "values": {"band_gap_eV": 2.07, "gap_type": "indirect", "least_direct_gap_eV": 2.55, "band_gap_with_spin_orbit_eV": null}, "ground_state": {"method": "r²SCAN", "program": "dft", "energy_above_hull_meV_per_atom": 26, "band_gap_eV": 0.0, "band_gap_with_spin_orbit_eV": 0.0, "magnetic_order": "antiferromagnetic"}, "notes_on_the_results": {"notes": ["HSE06's result is from a start with the d or f orbitals filled another way.", "From the usual start a spin turned over, and the run ended within 1 meV per atom of it, with no atom moved.", "The structure was relaxed as a metal's, since r²SCAN leaves it no gap.", "The remaining notes are on the crystal's structure and ground state.", "Spin–orbit coupling takes the ground state's density of states at the Fermi level from 0.10 to 0.21 per eV per atom."]}, "run_times": {"this_property": ["HSE06 single point with band energies, 2 runs (28 atoms, 75 k-points, bands at 7 k-points, spin-polarised): 16 to 27 min each on 32 vCPUs (Intel Xeon).", "PBEsol+U single point, 2 runs (28 atoms, 8 k-points, spin-polarised): 30 s to 1.8 min each on 4 vCPUs (Intel Xeon).", "PBEsol+U search for the lowest filling of the orbitals (28 atoms, 8 k-points, spin-polarised, light settings): 5.6 min on 4 vCPUs (Intel Xeon).", "Together these used 24 vCPU-hours."]}}